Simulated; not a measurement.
{"formula": "ScFeCo4", "space_group": "F-43m", "property": "Bader charges", "method": {"name": "r²SCAN, with Bader's analysis of the density", "program": "our DFT code", "known_error": "In our tests on over 100 crystals, our DFT code's and VASP's mean charges of an element differed by 0.01 e in the median, and by about 0.3 e at most, in perchlorates, where our DFT code's match a calculation with all the electrons."}, "notes": ["A Bader charge is not an oxidation state: in a salt it's usually smaller, and in an alloy it also counts how the atoms share the space.", "Our own script averages the atoms' charges, and gives any maximum of the density on a bond between two like atoms of a non-metal or metalloid to those atoms.", "Electrons between the atoms, as in an electride, count as an atom's unless the density has a maximum there.", "The remaining notes are on the crystal's structure and ground state.", "r²SCAN puts the magnetic metals Cr, Fe and Co too low in energy beside many of their compounds, so one that has been made can seem unstable, most of all where that element is among its competing phases.", "r²SCAN can give a metal moments that are too large, or that the real one lacks, and can choose the wrong order."], "structure": {"cell": {"a": 6.719}, "sites": [["Sc", "4a", 0, 0, 0], ["Fe", "4c", 0.25, 0.25, 0.25], ["Co", "16e", 0.6246, 0.6246, 0.6246]], "relaxed_in": "r²SCAN", "starting_structure": "a calculated one from the Alexandria database"}, "values": {"mean_charges_e": {"Sc": 1.54, "Fe": 0.2, "Co": -0.43}, "mean_basin_volumes_Å3": {"Sc": 9.9, "Fe": 13.5, "Co": 13.1}}, "ground_state": {"method": "r²SCAN", "program": "our DFT code", "energy_above_hull_meV_per_atom": 69, "magnetic_order": "ferromagnetic"}, "run_times": {"this_property": ["Our DFT code, r²SCAN single point with Bader charges (6 atoms, 11×11×11 k-mesh, spin-polarised): 57 s on 4 vCPUs (AMD EPYC)."]}}